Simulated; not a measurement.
{"formula": "Co(NH3)2Cl2", "space_group": "C2/m", "property": "altermagnetism and spin splitting", "method": {"name": "r²SCAN+U+rVV10 (U = 2.3 eV on Co)", "program": "dft", "known_error": "Its classing of a given order agreed with a second analysis for all 137 antiferromagnets in our tests, so it is as sure as the calculated order and structure."}, "notes": ["The remaining notes are on the crystal's structure and ground state.", "In our tests on oxides, the gap in r²SCAN with a U missed measured ones by 0.5 eV on average, and was about as often too wide as too narrow.", "r²SCAN+U+rVV10 can choose the wrong magnetic order, or give one to a crystal that really has none.", "With a U, an order of the d orbitals can distort a crystal far more than it really does."], "caution": "The crystal's structure or ground state is in some doubt; see the notes after the results.", "values": {"is_altermagnet": false, "largest_spin_moment_within_a_sphere_μB": 2.58}, "structure": {"cell": {"a": 11.181, "b": 7.393, "c": 7.931, "beta": 134.55}, "sites": [["Co", "4i", 0.2461, 0, 0.495], ["N", "4i", 0.2326, 0, 0.22], ["N", "4i", 0.2352, 0, 0.747], ["H", "4i", 0.3471, 0, 0.276], ["H", "4i", 0.3502, 0, 0.9168], ["H", "8j", 0.1691, 0.1094, 0.1118], ["H", "8j", 0.1721, 0.1094, 0.7304], ["Cl", "8j", 0.0342, 0.259, 0.2827]], "relaxed_in": "r²SCAN+U+rVV10 (U = 2.3 eV on Co)", "starting_structure": "a measured one, of the deuterated compound, from the Crystallography Open Database"}, "ground_state": {"method": "r²SCAN+U+rVV10", "program": "dft", "energy_above_hull_meV_per_atom": 0, "magnetic_order": "antiferromagnetic"}, "notes_on_the_results": {"notes": ["In the calculated order, spins are parallel out to 3.70 Å, and opposed in all of the Co–Co pairs at 5.56 Å and in all at 5.60 Å. The real crystal's pattern can be another.", "It isn't an altermagnet, since a translation takes one spin's atoms to the other's, which makes the two spins' bands the same at every k-point. None of the orders that were searched is one.", "The remaining notes are on the crystal's structure and ground state.", "The crystal's structure is within 0.1 Å of space group Imma.", "The crystal's relaxation began in space group Imma with 22 atoms in the primitive cell, and didn't keep that symmetry.", "The lowest calculated mixture of competing phases rests on the fitted energy of Co, with which that metal's compounds are usually off by 0.1 eV for each of its atoms, and seldom by over 0.3. Alloys and other metal-rich compounds of Co are left out in r²SCAN+U+rVV10, and one of them might lower the mixture."]}}